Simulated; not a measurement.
{"formula": "YCuOSe", "space_group": "P4/nmm", "property": "point defect", "of": {"defect": "N on O's site"}, "method": {"name": "r²SCAN supercell at one k-point, searched from several starting structures in PBEsol, relaxed in VASP, given its energies by single points in our DFT code, corrected for its size, and set against HSE06's band edges", "program": "VASP 6.6.1 for the supercells' structures, with our DFT code for their energies, our DFT code for the band edges and the permittivity, and pydefect 0.10.1 for the correction", "known_error": "Twenty-four acceptors' levels were 0.26 eV from measured ones on average, and mostly too deep; formation energies were 0.5 eV off for Schottky and Frenkel pairs, nearly all in halides, and a like calculation of neutral oxygen vacancies was 0.8 eV off. All those tests but the oxygen vacancies' had VASP's energies for the supercells, and not our DFT code's. The cells weren't relaxed again in our DFT code, which would usually change the energies only slightly."}, "notes": ["Charges from +1 to −1 were calculated, in a supercell of 64 atoms whose images lie 11.0 Å apart. There, at one mean-value k-point, away from Γ, VASP relaxed eight defect structures with PBEsol, and then, with r²SCAN, the best at each charge that the defect held. A relaxation stops, often at its first step in the second functional, once it is predicted to gain under 4 meV more in the first or 8 meV in the second, and that gain is counted. One that runs out of steps may have up to 50 meV left. The size correction (after Kumagai and Oba) uses a static permittivity of 14 to 21 by axis.", "N₂ and O₂ are taken as no richer than at 1000 K and 1 bar, and all else is at 0 K.", "The remaining notes are on the crystal's structure and ground state.", "r²SCAN puts Cu's and Ag's filled d levels too high, so such a compound's gap is typically 0.6 to 1.1 eV too narrow, and can close."], "caution": "Some of these results are doubtful; see the notes after them.", "structure": {"origin_choice": 2, "cell": {"a": 3.872, "c": 8.737}, "sites": [["Y", "2c", 0.25, 0.25, 0.3723], ["Cu", "2a", 0.75, 0.25, 0], ["O", "2b", 0.75, 0.25, 0.5], ["Se", "2c", 0.25, 0.25, 0.8185]], "relaxed_in": "r²SCAN", "starting_structure": "a calculated one from the Materials Cloud three-dimensional crystals database, as copied in the data set Massive Atomic Diversity"}, "values": {"host_band_gap_eV": 2.43, "stable_charges": [0, -1], "transition_levels": [{"charges": "0/-1", "above_valence_band_eV": 0.04, "below_conduction_band_eV": 2.39, "kind": "shallow acceptor"}], "formation_energy_with_fermi_level_at_valence_band_top_eV": {"0": 2.95, "-1": 3.0}, "formation_energy_with_fermi_level_in_mid_gap_eV": 1.78, "growth_for_these_energies": {"favours_the_defect": "most", "chemical_potentials_from_elements_at_0_K_eV": {"N": -1.03, "O": -3.54}, "in_equilibrium_with": ["the phases into which the crystal would decompose, in its place", "elemental Cu", "N₂ gas at 1000 K and 1 bar", "solid Cu₃Se₂ from the Materials Project", "solid Y₂O₂Se from the Materials Project", "solid Y₂Se₃ from the Materials Project"]}}, "ground_state": {"method": "r²SCAN", "program": "our DFT code", "energy_above_hull_meV_per_atom": 13, "magnetic_order": "none"}, "notes_on_the_results": {"notes": ["Aligned by the mean electrostatic potential, HSE06's valence-band top lies 0.61 eV below r²SCAN's, and its conduction-band bottom 0.06 eV above r²SCAN's, whose gap is 1.77 eV with the supercell's settings. Unless it is said below, a deep level stays put while those edges move, so its depth changes by that edge's shift.", "The formation energies and levels are from single points in our DFT code with r²SCAN, at the same k-point, on the structures that VASP relaxed: the perfect cell's and the defect's at charges of +1 and −1. The elements' energies are our DFT code's too, as the chemical potentials are. The structures, the spins, the orbitals that decide which states count and the band masses are VASP's. So are r²SCAN's own gap and band edges above.", "The level (0/−1) is shallow: no deeper state of its hole was found by a search that began in PBEsol, and a hydrogen-like model with a calculated band mass of 1.1 free-electron masses binds it by roughly 0.043 eV.", "At a charge of −1, it has 4 Y at 2.18 Å, where O had 4 Y at 2.23 Å.", "These energies put the crystal 13 meV per atom above its competing phases of other formulas, which is within the functional's error, so it is taken as level with them, which narrows the chemical potentials' range or fixes them.", "With the Fermi level at the valence-band top, the formation energy is 4.25 eV at a charge of +1. By these runs that charge is never stable, and in a larger cell the defect may not keep it.", "Only the nearest neighbours are listed, so longer bonds may be left out. HSE06 often makes so wide a gap too narrow, by a few tenths of an eV or, in the widest, by over 2 eV, so levels may lie further from one edge or both than is given, and one just inside the true gap may be missed. The edges' error also passes into the formation energies of charged states, and of those with a shallow or localised carrier."]}, "run_times": {"this_property": ["Our DFT code, r²SCAN single point (8 atoms, 72 k-points): 7 s on 4 vCPUs (AMD EPYC).", "Our DFT code, HSE06 single point with band energies (8 atoms, 72 k-points, bands at 1 k-point): 24 s on 16 vCPUs (AMD EPYC).", "Our DFT code, r²SCAN single point with band energies (8 atoms, 128 k-points, bands at 4 k-points): 8 s on 4 vCPUs (AMD EPYC).", "Our DFT code, r²SCAN DFPT Γ-point phonons, permittivity and Born charges with their ground state (8 atoms, 100 k-points, further k-points of its own for the field's response): 24 s on 16 vCPUs (AMD EPYC).", "pydefect, finite-size charge corrections, 7 runs: 2 s each on 4 vCPUs (AMD EPYC), summing to 14 s.", "Our DFT code, r²SCAN single point, 3 runs (64 atoms, 1 k-point): from 94 s (charged cell) to 1.7 min on 4 vCPUs (Intel Xeon), summing to 4.8 min.", "Its runs, timed or not, include those on the perfect crystal, and any on an element, but not those behind its hull of competing phases."]}}